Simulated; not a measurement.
{"formula": "SrTiIr2Al", "space_group": "I-4m2", "property": "plasma frequency and Fermi velocity", "method": {"name": "r²SCAN", "program": "The DFT code and BoltzTraP2 26.3.1", "known_error": "In our tests on 28 metals, its plasma frequencies missed the measured ones by 13% in the median and were mostly too high, most of all in the magnets Fe and FeSn, at 1.7 and 2.6 times the measured."}, "notes": ["BoltzTraP2 interpolated the bands from 187 irreducible k-points. The sums over the Fermi surface are at 300 K, without spin–orbit coupling. The plasma frequency is Drude's, unscreened. All electrons are taken to have one mean free path λ, which isn't calculated. Correlations that make electrons heavier are left out."], "values": {"plasma_frequency_eV": 3.3, "rms_fermi_velocity_1e5_m_per_s": 4.08, "resistivity_times_mean_free_path_1e-16_ohm_m2": 19.6, "lowest_plasma_frequency_eV": 2.95, "highest_plasma_frequency_eV": 3.46, "resistivity_times_mean_free_path_along_best_axis_1e-16_ohm_m2": 18.4, "resistivity_times_mean_free_path_along_worst_axis_1e-16_ohm_m2": 22.7}, "structure": {"cell": {"a": 4.184, "c": 11.112}, "sites": [["Sr", "2a", 0, 0, 0], ["Ti", "2c", 0, 0.5, 0.25], ["Ir", "4e", 0, 0, 0.381], ["Al", "2d", 0, 0.5, 0.75]], "relaxed_in": "r²SCAN", "starting_structure": "a calculated one from the Alexandria database"}, "ground_state": {"method": "r²SCAN", "program": "dft", "energy_above_hull_meV_per_atom": 85, "magnetic_order": "none"}, "notes_on_the_results": {"notes": ["The plasma frequency is 3.46 eV in the ab plane and 2.95 along c, with a root mean square of 3.30. On their own k-mesh, these sums have 0.49 states per eV and atom at the Fermi level.", "The resistivity times λ is 18.4 × 10⁻¹⁶ Ω m² in the ab plane and 22.7 along c, with a harmonic mean of 19.6."]}, "run_times": {"this_property": ["r²SCAN single point with band energies, 3 runs (5 atoms, 512 k-points): from 15 s (bands at 89 k-points) to 30 s (bands at 320 k-points) on 4 vCPUs (AMD EPYC), summing to 65 s.", "BoltzTraP2, band interpolation and Boltzmann transport, 2 runs (5 atoms, 4 bands): 2 s (89 irreducible k-points) and 3 s (187 irreducible k-points) on 4 vCPUs (AMD EPYC).", "Together these used 4.7 vCPU-minutes."]}}